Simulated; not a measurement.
{"formula": "Sr2AgAuO4", "space_group": "C2/m", "property": "Seebeck coefficient against doping and temperature", "of": {"carriers": "holes"}, "method": {"name": "Boltzmann equation at a constant relaxation time, on r²SCAN's bands with spin–orbit coupling", "program": "The DFT code and BoltzTraP2 26.3.1", "known_error": "In our only tests with gaps over 1 eV in r²SCAN, on three oxides and TiCoSb, whose gaps reach 2.2 eV, it fell short of all 14 measured coefficients, typically by a third."}, "notes": ["BoltzTraP2 interpolated the bands from 618 k-points that symmetry leaves distinct, and misses further points near the edges by about 1 meV.", "Each mass is that of one parabolic band with as many holes and the same conductivity or Seebeck coefficient.", "The values without an axis are for grains of all orientations side by side. In so low a symmetry the axes are the conductivity's principal ones, which are found anew at each doping and temperature.", "While one sign of carrier conducts, the coefficient depends on how the relaxation time changes with energy, and not on its length. The second set of values has scattering in proportion to the density of states, which in doped crystals missed measurements by more, nearly always falling short, and sometimes had the wrong sign.", "Doping only moves the Fermi level in the static crystal's bands, which is crude at 10²¹ per cm³. Phonon drag and polarons are left out, and whether the crystal can be so doped or so heated isn't calculated.", "The remaining notes are on the crystal's structure and ground state.", "r²SCAN puts Cu's and Ag's filled d levels too high, so such a compound's gap is typically 0.8 to 1.5 eV too narrow, and can close."], "caution": "Some of these results are doubtful; see the notes after them.", "values": {"net_doping_per_cm3": [1e+18, 1e+19, 1e+20, 1e+21], "seebeck_coefficient_microvolt_per_K": {"300 K": [642, 445, 254, 103], "600 K": [740, 542, 345, 160], "900 K": [784, 586, 389, 195]}, "seebeck_coefficient_with_scattering_by_density_of_states_microvolt_per_K": {"300 K": [569, 372, 180, 49], "600 K": [668, 470, 275, 104], "900 K": [725, 528, 331, 145]}, "seebeck_coefficient_by_axis_microvolt_per_K": {"best conducting": {"300 K": [643, 446, 255, 98], "600 K": [732, 534, 337, 148], "900 K": [773, 575, 377, 182]}, "second": {"300 K": [629, 432, 243, 109], "600 K": [749, 551, 356, 179], "900 K": [803, 605, 408, 216]}, "third": {"300 K": [700, 502, 305, 120], "600 K": [770, 572, 373, 176], "900 K": [799, 601, 403, 205]}}, "conductivity_over_relaxation_time_1e18_per_ohm_m_s": {"300 K": [0.031, 0.31, 3.0, 27], "600 K": [0.025, 0.25, 2.5, 22], "900 K": [0.021, 0.2, 2.0, 19]}, "conductivity_over_relaxation_time_by_axis_1e18_per_ohm_m_s": {"best conducting": {"300 K": [0.06, 0.6, 5.9, 53], "600 K": [0.048, 0.48, 4.8, 42], "900 K": [0.037, 0.37, 3.7, 33]}, "second": {"300 K": [0.027, 0.27, 2.6, 22], "600 K": [0.022, 0.22, 2.1, 20], "900 K": [0.019, 0.19, 1.9, 18]}, "third": {"300 K": [0.005, 0.051, 0.54, 6.2], "600 K": [0.006, 0.06, 0.6, 5.8], "900 K": [0.0054, 0.054, 0.53, 5.0]}}, "undoped_seebeck_coefficient_microvolt_per_K": {"900 K": 8}, "undoped_seebeck_coefficient_with_scattering_by_density_of_states_microvolt_per_K": {"900 K": -251}, "undoped_seebeck_coefficient_by_axis_microvolt_per_K": {"best conducting": {"900 K": -493}, "second": {"900 K": 512}, "third": {"900 K": 324}}, "undoped_conductivity_over_relaxation_time_1e18_per_ohm_m_s": {"900 K": 0.00049}, "undoped_conductivity_over_relaxation_time_by_axis_1e18_per_ohm_m_s": {"best conducting": {"900 K": 0.00071}, "second": {"900 K": 0.00062}, "third": {"900 K": 0.00014}}, "undoped_carriers_of_each_sign_per_cm3": {"900 K": 1.2e+16}, "fermi_level_below_the_valence_band_top_eV": {"300 K": [-0.13, -0.07, 0.0, 0.1], "600 K": [-0.32, -0.2, -0.08, 0.07], "900 K": [-0.54, -0.36, -0.18, 0.02]}, "conductivity_mass_in_electron_masses": {"300 K": [0.92, 0.92, 0.93, 1.0], "600 K": [1.1, 1.1, 1.1, 1.3], "900 K": [1.4, 1.4, 1.4, 1.5]}, "seebeck_mass_in_electron_masses": {"300 K": [3.2, 3.2, 3.3, 3.7], "600 K": [3.4, 3.4, 3.4, 3.3], "900 K": [3.2, 3.2, 3.2, 3.1]}, "highest_power_factor_over_relaxation_time_1e10_W_per_m_K2_s": {"300 K": 30, "600 K": 57, "900 K": 71}, "doping_at_that_power_factor_per_cm3": {"300 K": 6e+20, "600 K": 9e+20, "900 K": 1e+21}, "seebeck_coefficient_at_that_power_factor_microvolt_per_K": {"300 K": 129, "600 K": 171, "900 K": 195}, "gap_of_these_bands_eV": 1.73}, "structure": {"cell": {"a": 7.261, "b": 9.529, "c": 3.612, "beta": 91.42}, "sites": [["Ag", "2a", 0, 0, 0], ["Sr", "4f", 0.25, 0.25, 0.5], ["Au", "2b", 0, 0.5, 0], ["O", "4g", 0, 0.2855, 0], ["O", "4i", 0.2509, 0, 0.73]], "relaxed_in": "r²SCAN", "starting_structure": "a calculated one, made by putting other elements into a structure from the Materials Project or the Crystallography Open Database and relaxing it with the learned potential PET-OMat"}, "ground_state": {"method": "r²SCAN", "program": "dft", "energy_above_hull_meV_per_atom": 22, "magnetic_order": "none"}, "notes_on_the_results": {"notes": ["The bands have a gap of 1.73 eV, against a gap of 1.71 eV without spin–orbit coupling.", "Within 0.3 eV of their top, the valence bands have maxima at a point near k = (0.01, 0.57, −0.49) (2 valleys), at a point near k = (0, 0.47, 0) (2 valleys, 0.05 eV lower), at the zone-boundary point k = (0, 1, 0) (one valley, 0.08 eV lower), at the zone-boundary point k = (0, 0, 0.5) (one valley, 0.12 eV lower) and further off at other points. Here k is in the reciprocal axes of the conventional cell. Valleys with a barrier of under 15 meV between them count as one.", "The undoped values hang on the gap, and the coefficient above all on the assumption that electrons and holes have the same relaxation time. At 900 K the two sets disagree even in its sign, so the bands alone don't settle it. At 900 K they hold only for a perfect crystal, since a real one's defects can outnumber so few carriers. At 900 K the coefficient can be tens of μV/K off, since the sums count no state over 18 kT from the Fermi level. At 300 and 600 K the gap is too wide for the sums to give them.", "The highest power factor is sought among the dopings of 10¹⁷ to 10²¹ per cm³ that give the coefficient the carriers' own sign, and leave the Fermi level within 0.5 eV of the gap. At 900 K it is still rising at one of those limits."]}, "run_times": {"this_property": ["r²SCAN+SOC single point with band energies, 3 runs (8 atoms, 80 k-points): from 17 s (bands at 93 k-points) to 26 s (bands at 267 k-points) on 16 vCPUs (AMD EPYC), summing to 60 s.", "BoltzTraP2, band interpolation and Boltzmann transport (8 atoms, 7 bands, 618 irreducible k-points): 10 s on 4 vCPUs (AMD EPYC).", "BoltzTraP2, band interpolation and search for valleys (8 atoms, 7 bands, 618 irreducible k-points): 7 s on 4 vCPUs (AMD EPYC).", "Together these used 17 vCPU-minutes."]}}